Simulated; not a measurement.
{"formula": "Ag3P11", "space_group": "Cm", "property": "refractive index and optical absorption", "method": {"name": "r²SCAN by independent particles, moved to HSE06's gap, without excitons, local fields, phonons or spin–orbit coupling", "program": "dft", "known_error": "In our tests on 54 crystals with direct gaps over 1.2 eV, it missed the refractive index measured below the gap by 3% on average, while Abbe numbers were about a quarter too high, and absorption near the edge was often only half the measured."}, "notes": ["The onsets share the error of HSE06's gap. In our tests on 80 compounds of Cu or Ag, HSE06 missed the measured gap by 0.35 eV on average, and was usually too narrow."], "caution": "Some of these results are doubtful; see the notes after them.", "values": {"refractive_index_at_long_wavelengths": 3.19, "electronic_permittivity": 10.2, "refractive_index_at_589_nm": 3.88, "refractive_index_at_589_nm_by_polarisation": {"along a": 3.85, "along b": 3.89, "perpendicular to the ab plane": 3.91}, "birefringence_at_long_wavelengths": 0.047, "birefringence_at_589_nm": 0.054, "abbe_number": null, "onset_of_direct_absorption_at_1_per_μm_eV": 1.99, "onset_above_band_gap_eV": 0.56, "onset_of_direct_absorption_at_10_per_μm_eV": 2.36, "direct_absorption_at_589_nm_per_μm": 4.0, "efficiency_of_an_ideal_solar_cell_0.5_μm_thick_by_direct_absorption_percent": 15.6}, "structure": {"cell": {"a": 13.048, "b": 7.585, "c": 6.637, "beta": 118.92}, "sites": [["Ag", "2a", 0, 0, 0], ["Ag", "2a", 0.2929, 0, 0.027], ["Ag", "2a", 0.5896, 0, 0.7993], ["P", "2a", 0.0839, 0, 0.7258], ["P", "2a", 0.4926, 0, 0.0499], ["P", "2a", 0.811, 0, 0.0413], ["P", "4b", 0.0217, 0.2443, 0.5283], ["P", "4b", 0.081, 0.2711, 0.2634], ["P", "4b", 0.2635, 0.3506, 0.4993], ["P", "4b", 0.334, 0.2774, 0.2689]], "relaxed_in": "r²SCAN", "starting_structure": "a measured one from the Crystallography Open Database"}, "ground_state": {"method": "r²SCAN", "program": "dft", "energy_above_hull_meV_per_atom": 0, "magnetic_order": "none"}, "notes_on_the_results": {"notes": ["Every transition is moved up by 0.47 eV, which makes the least direct gap 1.86 eV, as in HSE06. The band gap in HSE06 is 1.44 eV, and without phonons nothing is absorbed between the two.", "The transition across r²SCAN's least direct gap, at Γ, is weak: its Kane energy 2|p|²/m is 0.32 eV, as a mean over polarisations. The first transition at that point whose mean Kane energy is 1 eV or more lies 0.73 eV higher.", "Some polarisation reaches 1 per μm at 1.97 eV, and at 2.06 eV all of them do, a spread of 0.09 eV.", "Up to 9 eV, the mean ε₂, smoothed, has peaks of 13 at 4.5 eV and 13 at 5.2 eV.", "Light of 589 nm lies above the direct gap, so the index there is the real part of a complex one, which we haven't tested and which can change fast with the wavelength. The mean index rises by 0.3908 from 656 to 486 nm, for an Abbe number of 7.4, which doesn't count, since the crystal absorbs at or near those wavelengths.", "Sunlight (AM1.5G) offers 31.4 mA/cm² above the band gap of 1.44 eV, of which a film 500 nm thick on a mirror, with no reflection at its front, absorbs 15.2. With only the radiative loss of a perfect absorber with that gap, a film's efficiency would be 15.6%. That counts only direct absorption. With so indirect a gap a real film also absorbs with a phonon's help, as silicon does, and could be far more efficient.", "The remaining notes are on the crystal's structure and ground state.", "At its size, the gap in r²SCAN is typically 20 to 40% too narrow, by our tests, and can be under half the real one."]}, "run_times": {"this_property": ["HSE06 single point with band energies (14 atoms, 48 k-points, bands at 2 k-points): 2.8 min on 16 vCPUs (AMD EPYC).", "r²SCAN single point with independent-particle optics, 2 runs (14 atoms, 135 k-points): 25 s (1 k-point for the optics, 21 empty bands) and 8.3 min (56 empty bands) on 4 vCPUs (AMD EPYC).", "Together these used 79 vCPU-minutes."]}}